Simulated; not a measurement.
{"formula": "Ba2SrFeO6", "space_group": "Fm-3m", "property": "band gap", "method": {"name": "HSE06, without phonons or spin–orbit coupling", "program": "The DFT code, with its own PAW data", "known_error": "In our tests on 44 magnetic insulators of 3d metals, HSE06 missed the measured gap, mostly an edge of absorption, by 0.7 eV on average, and was usually too wide."}, "notes": ["HSE06 can hold up moments and open a false gap in a compound that is really a metal, as many with one d electron or a mixed valence are.", "The remaining notes are on the crystal's structure and ground state.", "r²SCAN+U can choose the wrong magnetic order, or give one to a crystal that really has none."], "caution": "The crystal's structure or ground state is in some doubt; see the notes after the results.", "values": {"band_gap_eV": 0.31, "gap_type": null, "least_direct_gap_eV": null, "sizes_of_the_largest_moments_within_atomic_spheres_μB": {"Fe": 2.68, "O": 0.19}}, "structure": {"cell": {"a": 8.423}, "sites": [["Ba", "8c", 0.25, 0.25, 0.25], ["Sr", "4a", 0, 0, 0], ["Fe", "4b", 0.5, 0.5, 0.5], ["O", "24e", 0.281, 0, 0]], "relaxed_in": "r²SCAN+U (U = 2.5 eV on Fe)", "starting_structure": "a calculated one from the Open Quantum Materials Database"}, "ground_state": {"method": "r²SCAN+U", "program": "dft", "energy_above_hull_meV_per_atom": 109, "band_gap_eV": 0.0, "magnetic_order": "ferromagnetic"}, "notes_on_the_results": {"notes": ["By itself the majority spin has a gap of 3.22 eV, and the minority spin one of 0.31.", "The band edges were sought over the whole zone, but the least direct gap wasn't.", "HSE06's state is the lowest that the DFT code found in a search among other orbitals, spin states and valences, in the ground state's cell and magnetic order.", "It lies 7.9 meV per atom below the state that HSE06 reaches without a search, which has no gap.", "Its electrons have less symmetry than the structure, which wasn't relaxed in that state.", "A distortion would probably widen the gap.", "The search can miss a lower state, and doesn't try orders of the charges or orbitals that need a larger cell.", "The gap is from a k-mesh of 125 points, and changes by under 1% on one of 343.", "The remaining notes are on the crystal's structure and ground state.", "The crystal's relaxation began in space group I4/m with 10 atoms in the primitive cell, and ended within 0.03 Å of the higher symmetry of space group Fm-3m.", "The Fe ions lie on a symmetry axis and, by a rough count from the net moment, may have their d level partly filled. Uniform strains that split it led to no clearly lower state, but no run started from a Jahn–Teller distortion that alternates from ion to ion. So r²SCAN+U could have missed a gap that needs such a distortion, or an order of the orbitals or charges.", "The crystal comes out as a metal with its U, which suits insulators: a U favours moments, and an order of charges or orbitals that would open a gap can be missed."]}, "run_times": {"this_property": ["HSE06 single point (10 atoms, 5×5×5 k-mesh, spin-polarised): 17 s on 16 vCPUs (Intel Xeon).", "HSE06 search for a lower state of the electrons (10 atoms, 5×5×5 k-mesh, spin-polarised): 13 min on 16 vCPUs (Intel Xeon).", "HSE06 single point with a search for the band edges (10 atoms, 5×5×5 k-mesh, spin-polarised): 37 s on 16 vCPUs (Intel Xeon).", "HSE06 single point with a search for the band edges, on a denser k-mesh (10 atoms, 7×7×7 k-mesh, spin-polarised): 80 s on 16 vCPUs (Intel Xeon).", "Together these used 4.0 vCPU-hours."]}}